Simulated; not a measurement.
{"series": "Permittivity and gap: rutile TiO₂ with 1 M for Ti and 1 F for O in 8 formula units, in the lowest arrangement found, stress-free", "what_changes": "M", "about": "These values are gathered from the members' own records, and the series may have further members that aren't given here. A pair of members is compared in the methods that have both. The methods disagree on it if two put it in opposite orders, each by more than any stated margin, and it's otherwise too close to tell if one is within that margin. Signs are counted likewise. A percentage is null where the mean size is within the margin. Agreement between methods doesn't show that they're right.", "quantities": [{"quantity": "1000 over the mean static permittivity", "methods_and_checks": ["DFT in VASP at 0 K, in small ordered cells, from structures that the learned potential PET-MAD proposed. Each functional has its own relaxations. A ferroelectric cell's permittivity is that of one frozen domain. So a dopant or strain that makes it more polar can lower it here, and yet raise it at room temperature, by bringing the Curie point nearer. No such permittivity has a check against measurements. Of the checks against measurements that bear on such cells, r²SCAN+rVV10 passed 1 and missed 3, as the members' records say. It missed the check of changes with doping and alloying. A doped cell is one arrangement in one shape of cell, either of which can decide the sign of a change. Undoped rutile TiO₂ is much too soft here. Its permittivity in r²SCAN+rVV10 is about 270 along a and 440 along c, against a measured 90 and 167 at room temperature, and 115 and 251 at 4 K (Samara and Peercy). So it probably turns polar too readily with strain or dopants. In PBEsol even the stress-free crystal distorts, by its vibration at (½, ½, ¼), which the real one doesn't."], "members": [{"member": "Al", "note": "By formal charges, its ions' shifts give a polarisation in µC/cm² of 9.2 in r²SCAN+rVV10, 10.3 in PBEsol and 9 in the LDA. Its own record lists a doubt.", "r²SCAN+rVV10": 11.0, "PBEsol": 8.9, "LDA": 10.5}, {"member": "B", "note": "By formal charges, its ions' shifts give a polarisation in µC/cm² of 28 in r²SCAN+rVV10, 28.2 in PBEsol and 28.6 in the LDA. Its own record lists a doubt.", "r²SCAN+rVV10": 13.2, "PBEsol": 11.1, "LDA": 14.2}, {"member": "Bi", "note": "By formal charges, its ions' shifts give a polarisation in µC/cm² of 2.8 in r²SCAN+rVV10, 4.2 in PBEsol and 2.7 in the LDA.", "r²SCAN+rVV10": 19.0, "PBEsol": 20.8, "LDA": 19.1}, {"member": "Dy", "note": "By formal charges, its ions' shifts give a polarisation in µC/cm² of 12.9 in r²SCAN+rVV10, 14.9 in PBEsol and 11.1 in the LDA. In the LDA a direction is too flat to resolve, so the value may be as low as 0. Its own record lists a doubt.", "r²SCAN+rVV10": 14.9, "PBEsol": 16.3, "LDA": 9.3}, {"member": "Er", "note": "By formal charges, its ions' shifts give a polarisation in µC/cm² of 1.1 in r²SCAN+rVV10, 13.1 in PBEsol and 9 in the LDA. Its own record lists a doubt.", "r²SCAN+rVV10": 12.2, "PBEsol": 14.7, "LDA": 13.9}, {"member": "Gd", "note": "By formal charges, its ions' shifts give a polarisation in µC/cm² of 4.1 in r²SCAN+rVV10, 5.8 in PBEsol and 7.6 in the LDA. The rutile cell ends in another form in the LDA than in r²SCAN+rVV10 and PBEsol, so their values are for different structures, in which some distances differ by about 1.8 Å or more, even at one volume. Its own record lists a doubt.", "r²SCAN+rVV10": 15.9, "PBEsol": 23.7, "LDA": 14.1}, {"member": "In", "note": "By formal charges, its ions' shifts give a polarisation in µC/cm² of 2.8 in r²SCAN+rVV10, 5.5 in PBEsol and 3 in the LDA. Its own record lists a doubt.", "r²SCAN+rVV10": 8.4, "PBEsol": 4.6, "LDA": 9.6}, {"member": "La", "note": "By formal charges, its ions' shifts give a polarisation in µC/cm² of 4.3 in r²SCAN+rVV10, 4.6 in PBEsol and 4.8 in the LDA. Its own record lists a doubt.", "r²SCAN+rVV10": 25.6, "PBEsol": 26.0, "LDA": 29.3}, {"member": "Lu", "note": "By formal charges, its ions' shifts give a polarisation in µC/cm² of 5.5 in r²SCAN+rVV10, 5.6 in PBEsol and 6.3 in the LDA.", "r²SCAN+rVV10": 11.0, "PBEsol": 10.3, "LDA": 11.6}, {"member": "Nd", "note": "By formal charges, its ions' shifts give a polarisation in µC/cm² of 5.9 in r²SCAN+rVV10, 5.7 in PBEsol and 6 in the LDA. Its own record lists a doubt.", "r²SCAN+rVV10": 25.6, "PBEsol": 26.1, "LDA": 28.9}, {"member": "Sc", "note": "By formal charges, its ions' shifts give a polarisation in µC/cm² of 6.5 in r²SCAN+rVV10, 6.3 in PBEsol and 6.9 in the LDA.", "r²SCAN+rVV10": 10.0, "PBEsol": 8.8, "LDA": 10.9}, {"member": "Y", "note": "By formal charges, its ions' shifts give a polarisation in µC/cm² of 12.7 in r²SCAN+rVV10, 14.6 in PBEsol and 10.7 in the LDA.", "r²SCAN+rVV10": 15.4, "PBEsol": 16.4, "LDA": 15.3}], "agreement": {"margin": 0.4, "all methods": {"on_each_member's_sign": {"agree": 12, "disagree": 0}, "on_each_pair's_order": {"agree": 51, "disagree": 8, "too_close_to_tell": 7}}, "PBEsol against r²SCAN+rVV10": {"on_each_member's_sign": {"agree": 12, "disagree": 0}, "on_each_pair's_order": {"agree": 60, "disagree": 2, "too_close_to_tell": 4}, "mean_difference": 0.458, "mean_absolute_difference_as_percent_of_the_mean_size": 13.9, "mean_absolute_difference_in_changes_between_members_as_percent_of_their_mean_size": 50.9}, "LDA against r²SCAN+rVV10": {"on_each_member's_sign": {"agree": 12, "disagree": 0}, "on_each_pair's_order": {"agree": 53, "disagree": 6, "too_close_to_tell": 7}, "mean_difference": 0.375, "mean_absolute_difference_as_percent_of_the_mean_size": 11.3, "mean_absolute_difference_in_changes_between_members_as_percent_of_their_mean_size": 41.1}}}, {"quantity": "the permittivity between fields of ±1 MV/cm along the most polarisable axis", "methods_and_checks": ["DFT in VASP at 0 K, in small ordered cells, from structures that the learned potential PET-MAD proposed. Each functional has its own relaxations. Of the checks against measurements that bear on such cells, r²SCAN+rVV10 passed none and missed 1, as the members' records say. A doped cell is one arrangement in one shape of cell, either of which can decide the sign of a change."], "members": [{"member": "Al", "note": "Its own record lists a doubt.", "r²SCAN+rVV10": 111.0, "PBEsol": 144.0, "LDA": 108.0}, {"member": "B", "note": "Its own record lists a doubt.", "r²SCAN+rVV10": 79.4, "PBEsol": 93.1, "LDA": 73.1}, {"member": "Bi", "r²SCAN+rVV10": 67.0, "PBEsol": 60.1, "LDA": 65.5}, {"member": "Dy", "note": "Its own record lists a doubt.", "r²SCAN+rVV10": 68.9, "PBEsol": 60.5, "LDA": 77.5}, {"member": "Er", "note": "The field switches it in r²SCAN+rVV10 and the LDA. Its own record lists a doubt.", "r²SCAN+rVV10": 140.0, "PBEsol": 67.5, "LDA": 131.0}, {"member": "Gd", "note": "The rutile cell ends in another form in the LDA than in r²SCAN+rVV10 and PBEsol, so their values are for different structures, in which some distances differ by about 1.8 Å or more, even at one volume. Its own record lists a doubt.", "r²SCAN+rVV10": 65.4, "PBEsol": 51.7, "LDA": 73.5}, {"member": "In", "note": "Its own record lists a doubt.", "r²SCAN+rVV10": 131.0, "PBEsol": 151.0, "LDA": 116.0}, {"member": "La", "note": "Its own record lists a doubt.", "r²SCAN+rVV10": 51.8, "PBEsol": 48.3, "LDA": 43.5}, {"member": "Lu", "r²SCAN+rVV10": 94.0, "PBEsol": 97.4, "LDA": 90.0}, {"member": "Nd", "note": "Its own record lists a doubt.", "r²SCAN+rVV10": 51.4, "PBEsol": 47.4, "LDA": 43.9}, {"member": "Sc", "r²SCAN+rVV10": 104.0, "PBEsol": 115.0, "LDA": 93.4}, {"member": "Y", "r²SCAN+rVV10": 62.2, "PBEsol": 60.9, "LDA": 63.2}], "agreement": {"margin": 3.5, "all methods": {"on_each_member's_sign": {"agree": 12, "disagree": 0}, "on_each_pair's_order": {"agree": 50, "disagree": 8, "too_close_to_tell": 8}}, "PBEsol against r²SCAN+rVV10": {"on_each_member's_sign": {"agree": 12, "disagree": 0}, "on_each_pair's_order": {"agree": 53, "disagree": 5, "too_close_to_tell": 8}, "mean_difference": -2.43, "mean_absolute_difference_as_percent_of_the_mean_size": 18.7, "mean_absolute_difference_in_changes_between_members_as_percent_of_their_mean_size": 74.9}, "LDA against r²SCAN+rVV10": {"on_each_member's_sign": {"agree": 12, "disagree": 0}, "on_each_pair's_order": {"agree": 57, "disagree": 1, "too_close_to_tell": 8}, "mean_difference": -3.96, "mean_absolute_difference_as_percent_of_the_mean_size": 8.1, "mean_absolute_difference_in_changes_between_members_as_percent_of_their_mean_size": 23.7}}}, {"quantity": "the gap, in eV", "methods_and_checks": ["DFT in VASP at 0 K, in small ordered cells, from structures that the learned potential PET-MAD proposed. Each functional has its own relaxations, but for the hybrids and any G₀W₀, which are on the r²SCAN+rVV10 structures. Of the checks against measurements that bear on such cells, HSE06 passed 1 and missed none, as the members' records say. A doped cell is one arrangement in one shape of cell, either of which can decide the sign of a change."], "members": [{"member": "Al", "note": "Its own record lists a doubt.", "r²SCAN+rVV10": 2.43, "PBEsol": 2.07, "LDA": 2.04, "HSE06": 3.65, "dielectric-dependent hybrid": 3.45}, {"member": "B", "note": "Its own record lists a doubt.", "r²SCAN+rVV10": 2.59, "PBEsol": 2.23, "LDA": 2.2, "HSE06": 3.79, "dielectric-dependent hybrid": 3.63}, {"member": "Bi", "r²SCAN+rVV10": 1.99, "PBEsol": 2.06, "LDA": 1.57, "HSE06": 2.92, "dielectric-dependent hybrid": 2.89}, {"member": "Dy", "note": "Its own record lists a doubt.", "r²SCAN+rVV10": 2.55, "PBEsol": 2.25, "LDA": 2.13, "HSE06": 3.74, "dielectric-dependent hybrid": 3.6}, {"member": "Er", "note": "Its own record lists a doubt.", "r²SCAN+rVV10": 2.51, "PBEsol": 2.2, "LDA": 2.1, "HSE06": 3.71, "dielectric-dependent hybrid": 3.54}, {"member": "Gd", "note": "The rutile cell ends in another form in the LDA than in r²SCAN+rVV10 and PBEsol, so their values are for different structures, in which some distances differ by about 1.8 Å or more, even at one volume. Its own record lists a doubt.", "r²SCAN+rVV10": 2.6, "PBEsol": 2.54, "LDA": 2.08, "HSE06": 3.81, "dielectric-dependent hybrid": 3.69}, {"member": "In", "note": "Its own record lists a doubt.", "r²SCAN+rVV10": 2.46, "PBEsol": 2.12, "LDA": 2.06, "HSE06": 3.67, "dielectric-dependent hybrid": 3.46}, {"member": "La", "note": "Its own record lists a doubt.", "r²SCAN+rVV10": 3.04, "PBEsol": 2.69, "LDA": 2.67, "HSE06": 4.27, "dielectric-dependent hybrid": 4.29}, {"member": "Lu", "r²SCAN+rVV10": 2.46, "PBEsol": 2.11, "LDA": 2.05, "HSE06": 3.69, "dielectric-dependent hybrid": 3.49}, {"member": "Nd", "note": "Its own record lists a doubt.", "r²SCAN+rVV10": 3.0, "PBEsol": 2.67, "LDA": 2.63, "HSE06": 4.22, "dielectric-dependent hybrid": 4.21}, {"member": "Sc", "r²SCAN+rVV10": 2.41, "PBEsol": 2.06, "LDA": 2.02, "HSE06": 3.64, "dielectric-dependent hybrid": 3.39}, {"member": "Y", "r²SCAN+rVV10": 2.54, "PBEsol": 2.24, "LDA": 2.12, "HSE06": 3.73, "dielectric-dependent hybrid": 3.59}], "agreement": {"margin": 0.02, "all methods": {"on_each_member's_sign": {"agree": 12, "disagree": 0}, "on_each_pair's_order": {"agree": 49, "disagree": 3, "too_close_to_tell": 14}}, "PBEsol against r²SCAN+rVV10": {"on_each_member's_sign": {"agree": 12, "disagree": 0}, "on_each_pair's_order": {"agree": 57, "disagree": 0, "too_close_to_tell": 9}, "mean_difference": -0.278, "mean_absolute_difference_as_percent_of_the_mean_size": 11.4, "mean_absolute_difference_in_changes_between_members_as_percent_of_their_mean_size": 42.9}, "LDA against r²SCAN+rVV10": {"on_each_member's_sign": {"agree": 12, "disagree": 0}, "on_each_pair's_order": {"agree": 55, "disagree": 2, "too_close_to_tell": 9}, "mean_difference": -0.409, "mean_absolute_difference_as_percent_of_the_mean_size": 16.1, "mean_absolute_difference_in_changes_between_members_as_percent_of_their_mean_size": 13.3}, "HSE06 against r²SCAN+rVV10": {"on_each_member's_sign": {"agree": 12, "disagree": 0}, "on_each_pair's_order": {"agree": 59, "disagree": 0, "too_close_to_tell": 7}, "mean_difference": 1.19, "mean_absolute_difference_as_percent_of_the_mean_size": 46.6, "mean_absolute_difference_in_changes_between_members_as_percent_of_their_mean_size": 21.6}, "dielectric-dependent hybrid against r²SCAN+rVV10": {"on_each_member's_sign": {"agree": 12, "disagree": 0}, "on_each_pair's_order": {"agree": 61, "disagree": 0, "too_close_to_tell": 5}, "mean_difference": 1.05, "mean_absolute_difference_as_percent_of_the_mean_size": 41.4, "mean_absolute_difference_in_changes_between_members_as_percent_of_their_mean_size": 35.6}}}]}